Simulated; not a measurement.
{"material": "amorphous Co₅₉B₃₅Sc₆", "nominal_atomic_percent": {"B": 35.0, "Co": 59.0, "Sc": 6.0}, "how_its_cells_were_made": "The learned potential PET-OMat-S 1.0 cooled 4 melts of about 100 atoms (starting temperature 2400 to 2600 K) at 65 to 71 K/ps, with its pressure corrected to DFT's, to 45% of their starting temperature, and then to 300 K in a few ps. VASP, in r²SCAN at one k-point, with collinear spin from a ferromagnetic start, then relaxed each glass's atoms and volume at 0 K. So fast a quench leaves more disorder than a real glass has, and the composition may really crystallise or unmix.", "cell": "Number 3 of 4. One cell's values scatter about the glass's.", "atoms_in_the_cell": {"B": 35, "Co": 59, "Sc": 6}, "structure": {"method": "A learned potential's quench, relaxed in r²SCAN by VASP.", "cubic_cell_side_angstrom": 9.791, "positions_angstrom": {"B": [[3.61, 1.97, 5.85], [9.7, 8.55, 8.34], [3.08, 6.96, 7.47], [0.32, 4.79, 9.19], [9.1, 2.6, 2.2], [3.51, 4.95, 3.08], [6.88, 0.36, 2.84], [8.59, 5.02, 0.36], [5.12, 5.84, 0.9], [6.51, 3.0, 8.52], [0.68, 3.16, 5.89], [4.5, 8.93, 5.39], [1.24, 1.2, 3.64], [6.56, 9.68, 1.01], [8.56, 6.97, 0.98], [0.72, 9.6, 4.66], [1.73, 0.95, 8.09], [2.05, 4.54, 3.82], [5.1, 4.32, 3.59], [5.1, 9.42, 2.17], [1.76, 9.65, 0.77], [1.86, 1.84, 6.45], [8.75, 5.33, 4.18], [7.81, 6.97, 4.37], [8.32, 2.06, 8.95], [1.01, 7.72, 4.61], [9.75, 9.78, 1.39], [5.87, 7.89, 8.93], [6.4, 4.73, 2.33], [3.56, 5.06, 0.16], [8.56, 7.91, 7.15], [6.37, 9.21, 7.89], [2.17, 5.64, 6.73], [5.2, 2.58, 9.75], [0.6, 5.14, 3.0]], "Co": [[0.8, 9.69, 6.7], [2.27, 6.57, 3.49], [7.28, 6.52, 2.49], [2.49, 3.78, 5.76], [6.35, 4.34, 6.75], [3.23, 0.41, 7.0], [8.21, 0.09, 7.31], [9.56, 6.95, 3.2], [5.07, 0.67, 4.02], [2.68, 0.37, 4.72], [5.33, 4.49, 9.1], [6.59, 1.1, 9.04], [9.13, 6.53, 8.68], [7.32, 0.4, 4.91], [0.74, 7.17, 6.83], [0.78, 5.49, 5.05], [9.1, 0.76, 3.26], [4.34, 6.7, 9.05], [5.78, 7.83, 1.17], [8.54, 4.49, 2.35], [0.47, 5.84, 1.1], [5.0, 3.29, 5.34], [8.14, 1.21, 1.11], [9.32, 1.46, 5.41], [1.25, 8.97, 2.81], [7.05, 3.43, 0.73], [5.55, 0.6, 6.44], [4.95, 6.24, 2.86], [7.29, 2.2, 6.77], [1.98, 5.91, 8.88], [3.88, 8.33, 3.56], [6.42, 6.38, 7.6], [8.32, 6.13, 6.22], [6.78, 5.1, 4.41], [9.52, 3.17, 0.34], [5.57, 1.54, 1.64], [3.24, 0.33, 2.18], [1.12, 1.66, 1.69], [8.13, 4.25, 8.28], [3.93, 4.93, 7.37], [2.11, 8.57, 8.51], [6.25, 8.28, 3.69], [3.31, 2.17, 0.78], [6.72, 8.09, 5.97], [8.12, 8.69, 2.05], [4.72, 2.47, 7.67], [2.63, 8.04, 5.82], [4.66, 8.25, 7.29], [8.6, 3.84, 5.7], [7.7, 8.58, 9.4], [2.09, 4.26, 1.61], [0.46, 4.73, 7.23], [4.68, 4.01, 1.6], [0.51, 3.18, 3.76], [6.94, 6.08, 0.04], [0.01, 2.27, 7.57], [0.22, 0.56, 9.24], [9.0, 8.42, 5.19], [0.38, 8.12, 0.49]], "Sc": [[4.43, 6.19, 5.34], [4.28, 0.05, 9.44], [7.05, 2.66, 3.66], [2.89, 7.39, 1.21], [2.24, 3.3, 8.65], [3.34, 2.54, 3.39]]}}, "density": {"method": "The volume that VASP's r²SCAN gave after the learned potential's quench.", "known_error": "Against 31 measured amorphous metals it was 3% high on average, and its root-mean-square error in a change was 9%.", "g_per_cm3": 7.3}}